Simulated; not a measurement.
{"material": "amorphous Sn₃₁Zn₃₀Mg₂₄Ga₁₅ oxide", "nominal_atomic_percent": {"Ga": 6.29, "Mg": 10.06, "O": 58.07, "Sn": 13.0, "Zn": 12.58}, "how_its_cells_were_made": "The learned potential PET-MAD-S 1.6 cooled 6 melts of about 99 atoms (starting temperature 3100 to 3600 K) at 67 to 79 K/ps, with its pressure corrected to DFT's, to 45% of their starting temperature, and then to 300 K in a few ps. VASP, in r²SCAN+rVV10 without spin, then relaxed each glass's atoms and volume at 0 K. Springs kept the hot anions from pairing. So fast a quench leaves more disorder than a real glass has, and the composition may really crystallise or unmix.", "cells": 6, "density": {"method": "The volume that VASP's r²SCAN+rVV10 gave after the learned potential's quench.", "known_error": "It was 4% from the measured density (root mean square) in 45 oxide glasses and dense films.", "g_per_cm3": 5.44}, "thermal_conductivity": {"method": "Calculated by the harmonic theory of Allen and Feldman, in r²SCAN+rVV10 without spin, by our plane-wave PAW DFT code. That relaxed each cell's atoms again at its volume, to 0.003 eV/Å, and found its force constants by perturbation theory, at 500 eV and Γ. They were interpolated to 4×4×4 wavevectors, with the long-ranged forces of the Born charges. A mode's diffusivity sums its couplings to the others by the heat flux, and we gave that sum's delta function a Gaussian's standard deviation of 1.1 meV, which is four spacings of the lower half of the modes. The modes have Bose–Einstein statistics, and the structure is frozen at every temperature. Anharmonicity, the long free paths of sound waves, any electrons' heat and a film's interfaces are left out.", "known_error": "It usually reads low, and it failed its check on films. For about 55 bulk oxide glasses at room temperature, it gave a median 0.8 of the measured value, and 0.65 to 1.1 for eight in ten. About a quarter of those were measured as diffusivities, which we multiplied by our own heat capacities. For 19 oxide and nitride films the median was 0.8 too, but that range was 0.5 to 1.6, and it predicted the changes between one laboratory's films no better than assuming none. In–Zn and In–Ga–Zn oxides read 0.45 to 0.75, and no oxide of Hf or Zr could be checked. Other temperatures are nearly unchecked, and the cold values can be much lower still, as Si₃N₄'s was at 100 K.", "numerical_tests": "In tests on three to fourteen oxide cells each, other k-points, a higher cutoff or HSE06 moved the value at 300 K by under 2%. Twice the atoms moved Al₂O₃'s by 2%, and SiO₂'s by −1 ± 8%. VASP's force constants, with our own sum, agreed within 3% in two cells.", "cautions": ["Some of these results are doubtful; see the notes after them."], "at_300_k_w_per_m_k": 0.845, "its_standard_error_over_the_cells": 0.006, "by_cell_at_300_k_w_per_m_k": {"1": 0.828, "2": 0.872, "3": 0.84, "4": 0.833, "5": 0.853, "6": 0.845}, "thermal_diffusivity_at_300_k_mm2_per_s": 0.324, "by_temperature_w_per_m_k": {"100 K": 0.452, "150 K": 0.609, "200 K": 0.718, "250 K": 0.793, "300 K": 0.845, "400 K": 0.909, "500 K": 0.943, "600 K": 0.964}, "notes_on_the_results": {"cautions": ["In cell 4, some interpolated modes away from Γ are imaginary, and are left out."]}}, "minimum_thermal_conductivity": {"method": "Cahill and Pohl's formula, for comparison, with the speeds of sound from Voigt's averages of VASP's r²SCAN+rVV10 elastic constants. For those a learned potential proposed how the ions follow a strain.", "known_error": "For about 75 oxides and nitrides, the value at 300 K was a median 1.0 times the measured one, and 0.7 to 1.6 for eight in ten. Such cells' Young's moduli average about a fifth under the measured ones, so the speeds are probably a tenth low.", "longitudinal_and_transverse_speeds_km_per_s": [5.47, 2.82], "at_300_k_w_per_m_k": 1.0, "at_high_temperature_w_per_m_k": 1.2}, "thermodynamics": {"method": "Our harmonic sums over the same r²SCAN+rVV10 modes of our DFT code, at constant volume.", "known_error": "They weren't checked against measurements. They leave out anharmonicity, expansion, the glass transition and the configurational entropy.", "heat_capacity_j_per_g_k": {"100 K": 0.198, "150 K": 0.299, "200 K": 0.378, "250 K": 0.437, "300 K": 0.479, "400 K": 0.533, "500 K": 0.563, "600 K": 0.581}, "vibrational_entropy_at_300_k_j_per_k_and_mole_of_atoms": 19.9, "zero_point_energy_mev_per_atom": 66.7}, "vibrations": {"method": "Our sums over the same harmonic r²SCAN+rVV10 modes and Allen–Feldman diffusivities of our DFT code, with the cells pooled. A participation ratio is 1 where all atoms share a mode's energy equally.", "known_error": "They weren't checked against measurements. In four cells of various glasses, VASP's wavenumbers agreed within about 5 cm⁻¹ (root mean square). So small a cell describes the lowest band poorly, and overstates a localised mode's participation ratio.", "columns": ["per cent of the modes", "their mean diffusivity in mm²/s", "per cent of the conductivity at 300 K", "their mean participation ratio at Γ", "per cent of the infrared intensity at Γ, by the Born charges of every cell"], "by_wavenumber_per_cm": {"0 to 50": [1.2, 1.121, 5.7, 0.19, 0.2], "50 to 100": [7.3, 0.509, 14.9, 0.27, 1.2], "100 to 150": [10.4, 0.423, 17.2, 0.31, 2.0], "150 to 200": [9.5, 0.387, 14.0, 0.37, 3.4], "200 to 250": [8.6, 0.342, 10.7, 0.39, 5.3], "250 to 300": [7.9, 0.284, 7.9, 0.4, 6.9], "300 to 350": [7.3, 0.244, 5.9, 0.36, 8.1], "350 to 400": [6.9, 0.219, 4.7, 0.32, 10.7], "400 to 450": [6.9, 0.224, 4.5, 0.3, 14.1], "450 to 500": [6.3, 0.23, 3.9, 0.28, 12.6], "500 to 550": [6.0, 0.229, 3.4, 0.26, 10.6], "550 to 600": [5.7, 0.224, 2.8, 0.23, 9.4], "600 to 650": [5.6, 0.199, 2.2, 0.2, 6.2], "650 to 700": [4.8, 0.166, 1.4, 0.16, 4.6], "700 to 750": [3.3, 0.117, 0.6, 0.1, 2.5], "750 to 800": [1.8, 0.059, 0.2, 0.06, 1.6], "800 to 850": [0.4, 0.024, 0.0, 0.02, 0.6]}}, "dielectric_response": {"method": "Perturbation theory in r²SCAN+rVV10 by our DFT code, on a shifted 2×2×2 mesh, with the ions' part from the harmonic modes at Γ. One soft mode can dominate that part in a cell, so these are medians over every cell.", "known_error": "These weren't themselves checked against measurements. In 356 oxide cells both constants were a median 2% above those of a method in VASP, whose static constant erred by about 25% against measured oxides. That one was 1.6 to 1.8 times too high for five of nine films with much La or Zr, and only 0.4 to 0.6 of the four highest measured constants, those of Nb₂O₅, SrTa₂O₆, LaLuO₃ and a bismuth borate.", "electronic_dielectric_constant": 3.85, "static_dielectric_constant": 13.8, "mean_born_charges_e": {"Ga": 2.89, "Mg": 2.09, "O": -2.0, "Sn": 3.89, "Zn": 2.11}}, "run_times": ["r²SCAN+rVV10 relaxation, perturbation theory with a field and Allen–Feldman sums in our DFT code, 6 runs (98 to 102 atoms): 541 to 718 s each on 16 vCPUs (AMD EPYC)."]}